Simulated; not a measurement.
{"formula": "SrY2Si3O10", "space_group": "P-1", "property": "point defect", "of": {"defect": "Zr on Y's site", "site": ["Y", "2i", 0.3406, 0.237, 0.6903]}, "method": {"name": "HSE06 supercell at one k-point, with the atoms held where r²SCAN left them after a search in PBEsol, and corrected for its size", "program": "VASP 6.6.1, with our DFT code for the band gap and the permittivities, and pydefect 0.10.1 for the correction"}, "notes": ["VASP then ran HSE06 on five of the defect's structures and on the perfect cell, with the atoms held. Those are the states that were stable in r²SCAN or might become so, with any other spin that lay lowest in PBEsol but that neither of the two could hold, and the hybrid hasn't tested any other charge. The valence-band top is the perfect cell's highest level, moved by r²SCAN's step from its k-point to the true top, and the gap of 6.8 eV is HSE06's by our DFT code.", "Where Zr has a partly filled d or f shell, its levels are less sure, since its structures and spins come from semilocal functionals, and a hybrid too can misplace such a shell.", "Only the nearest neighbours are listed, so longer bonds may be left out.", "The remaining notes are on the crystal's structure and ground state.", "The gap in r²SCAN is typically 20 to 30% too narrow, by our tests."], "caution": "Some of these results are doubtful; see the notes after them.", "values": {"host_band_gap_eV": 6.82, "stable_charges": [1, 0, -1, -2], "transition_levels": [{"charges": "+1/0", "above_valence_band_eV": 5.45, "below_conduction_band_eV": 1.37}, {"charges": "0/-1", "above_valence_band_eV": 6.36, "below_conduction_band_eV": 0.46}, {"charges": "-1/-2", "above_valence_band_eV": 6.43, "below_conduction_band_eV": 0.39}]}, "structure": {"cell": {"a": 6.763, "b": 6.901, "c": 9.281, "alpha": 72.31, "beta": 86.39, "gamma": 88.05}, "sites": [["Sr", "2i", 0.0977, 0.4057, 0.3179], ["Y", "2i", 0.3406, 0.237, 0.6903], ["Y", "2i", 0.3609, 0.7458, 0.9927], ["Si", "2i", 0.1651, 0.8583, 0.3319], ["Si", "2i", 0.1726, 0.2272, 0.0412], ["Si", "2i", 0.3791, 0.755, 0.6273], ["O", "2i", 0.0303, 0.2781, 0.618], ["O", "2i", 0.0329, 0.7088, 0.0371], ["O", "2i", 0.1153, 0.0855, 0.2195], ["O", "2i", 0.2397, 0.8859, 0.4883], ["O", "2i", 0.2698, 0.5445, 0.7169], ["O", "2i", 0.3184, 0.3994, 0.0656], ["O", "2i", 0.3226, 0.1029, 0.9546], ["O", "2i", 0.3308, 0.7427, 0.2506], ["O", "2i", 0.3862, 0.8945, 0.7404], ["O", "2i", 0.4116, 0.2929, 0.4482]], "relaxed_in": "r²SCAN", "starting_structure": "a measured one from the Crystallography Open Database"}, "ground_state": {"method": "r²SCAN", "program": "our DFT code", "energy_above_hull_meV_per_atom": 0, "magnetic_order": "none"}, "notes_on_the_results": {"notes": ["Charges from +1 to −3 were calculated, in a supercell of 64 atoms whose images lie 9.5 Å apart. There, at one mean-value k-point, away from Γ, VASP relaxed 22 defect structures with PBEsol, and then, with r²SCAN, the best at each charge that the defect held. A relaxation stops, often at its first step in the second functional, once it is predicted to gain under 4 meV more in the first or 8 meV in the second, and that gain is counted. One that runs out of steps may have up to 50 meV left. The size correction (after Kumagai and Oba) uses a static permittivity of 8.7 to 11.2 by axis. Of two sites it is on the one that is lowest at a charge of +1, by 0.52 eV in PBEsol. Its other charges were started only there, and on another site its levels may differ.", "As the Fermi level rises through the gap, the defect's charge goes from +1 to 0, then −1, then −2. (+1/0) lies 5.45 eV above the valence-band top and 1.37 eV below the conduction-band bottom. (0/−1) lies 6.36 eV above the valence-band top and 0.46 eV below the conduction-band bottom. (−1/−2) lies 6.43 eV above the valence-band top and 0.39 eV below the conduction-band bottom.", "Counting from the valence-band top, the study from r²SCAN's energies, in the same gap, has (+1/0) at 5.49 eV; (0/−1) at 6.25 eV; (−1/−2) at 6.35 eV.", "At a charge of +1, it has 6 O at 2.03 to 2.19 Å, where Y had 6 O at 2.19 to 2.34 Å. At a charge of 0, with one unpaired electron and 90% of the atoms' spin on one Zr, it has 6 O at 2.13 to 2.31 Å, where Y had 6 O at 2.19 to 2.34 Å. At a charge of −1, it has 6 O at 2.13 to 2.40 Å, where Y had 6 O at 2.19 to 2.34 Å, and lies 0.4 Å off the site. At a charge of −2, with one unpaired electron and 82% of the atoms' spin on one Zr, it has 6 O at 2.10 to 2.45 Å, where Y had 6 O at 2.19 to 2.34 Å, and lies 0.4 Å off the site.", "The charge −1 is stable by only 0.03 eV, which is within this method's error, so it may not be stable at all. In the study in r²SCAN, the last electron at a charge of −1 and −2 is bound hardly more deeply, if at all, than one that traps itself in the perfect crystal, which gains 0.49 eV with its self-interaction avoided. So it may belong or pass to the host, and those charges may not be stable. HSE06 often makes so wide a gap too narrow, by a few tenths of an eV or, in the widest, by over 2 eV, so levels may lie further from one edge or both than is given, and one just inside the true gap may be missed."], "on_the_method": {"known_error": "Twenty donors' levels were 0.13 eV from measured ones on average, but the eight deeper than 0.1 eV were 0.3 off and the worst 1.2."}}, "run_times": {"this_property": ["Our DFT code, r²SCAN single point (32 atoms, 24 k-points): 6 s on 16 vCPUs (AMD EPYC).", "Our DFT code, HSE06 single point with band energies (32 atoms, 18 k-points, bands at 1 k-point): 2.8 min on 16 vCPUs (AMD EPYC).", "Our DFT code, r²SCAN single point with band energies (32 atoms, 54 k-points, bands at 4 k-points): 13 s on 16 vCPUs (Intel Xeon).", "Our DFT code, r²SCAN DFPT Γ-point phonons, permittivity and Born charges with their ground state (32 atoms, 24 k-points, further k-points of its own for the field's response): 86 s on 16 vCPUs (AMD EPYC).", "pydefect, finite-size charge corrections, 27 runs: 2 to 4 s each on 4 vCPUs, summing to 60 s.", "Its runs, timed or not, include those on the perfect crystal, and the semilocal search for the defect's structures."]}}